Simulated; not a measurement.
{"formula": "La3HfBi5", "space_group": "P6_3/mcm", "property": "vacancy", "of": {"defect": "La vacancy", "charge": 0}, "method": {"name": "r²SCAN+rVV10 supercell, relaxed in a fixed cell", "program": "dft", "known_error": "In 25 pure metals the vacancy's energy was 0.3 eV from the measured one on average and up to 1.1 eV off; no alloy or metallic compound was checked, and of magnetic compounds only two oxides, whose O vacancies were 0.3 and 0.9 eV too high."}, "notes": ["It is in a supercell of 54 atoms that repeats every 9.8 Å.", "Its cell was run without spin, so no moment was looked for.", "In the compound the chemical potential of La is at most its element's, and wherever it is lower, the vacancy costs less by as much.", "The values leave out spin–orbit coupling."], "caution": "Some of these results are doubtful; see the notes after them.", "values": {"formation_energy_with_its_atom_put_in_its_element_eV": 3.71, "the_same_with_no_atom_moved_eV": 3.9, "element_as": "double hcp La (space group P6_3/mmc)", "change_of_net_moment_muB": null}, "structure": {"cell": {"a": 9.812, "c": 6.507}, "sites": [["La", "6g", 0.3811, 0, 0.25], ["Hf", "2b", 0, 0, 0], ["Bi", "4d", "1/3", "2/3", 0], ["Bi", "6g", 0.7416, 0, 0.25]], "relaxed_in": "r²SCAN+rVV10", "starting_structure": "a measured one from the Crystallography Open Database"}, "ground_state": {"method": "r²SCAN+rVV10", "program": "dft", "energy_above_hull_meV_per_atom": 0, "magnetic_order": "none"}, "notes_on_the_results": {"notes": ["The energy with no atom moved is rough, since it adds the gain by relaxing as found on the relaxation's coarser k-points.", "Relaxing moves the nearest atoms: 9 Bi by between 0.15 Å inwards and 0.04 Å outwards.", "The final run's finer k-points lowered the vacancy's energy by 0.13 eV, which is included. A learned potential (PET-OMat) gave DFT its first guess, and found no other low minimum by pushing the atoms around this vacancy."]}, "run_times": {"this_property": ["The learned potential PET-OMat, relaxations of a supercell with a vacancy (53 atoms, 1 defect position): 43 s on 16 vCPUs (Intel Xeon).", "r²SCAN+rVV10 relaxation in a fixed cell, 2 runs (18 k-points): 90 s (54 atoms, 4 steps) and 1.9 min (53 atoms, 5 steps) on 16 vCPUs (Intel Xeon).", "r²SCAN+rVV10 single point, 2 runs (18 atoms): 22 s (54 k-points) and 46 s (324 k-points) on 4 vCPUs.", "r²SCAN+rVV10 single point, 2 runs (53 atoms): 61 s (18 k-points) and 2.1 min (108 k-points) on 16 vCPUs.", "Together these used 2.0 vCPU-hours.", "Its runs, timed or not, include those on the perfect crystal, but not any shared ones behind its element's energy."]}}